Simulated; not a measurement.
{"formula": "AgH3C5O3S", "space_group": "P-1", "property": "Bader charges", "method": {"name": "r²SCAN, with Bader's analysis of the density", "program": "our DFT code", "known_error": "In our tests on over 100 crystals, our DFT code's and VASP's mean charges of an element differed by 0.01 e in the median, and by about 0.3 e at most, in perchlorates, where our DFT code's match a calculation with all the electrons."}, "notes": ["Sites are numbered by element in the order of the structure's list, and are given only where an element's atoms differ by 0.05 e or more.", "A Bader charge is not an oxidation state: in a salt it's usually smaller, and in an alloy it also counts how the atoms share the space.", "Our own script averages the atoms' charges, and gives any maximum of the density on a bond between two like atoms of a non-metal or metalloid to those atoms.", "The remaining notes are on the crystal's structure and ground state.", "r²SCAN puts Cu's and Ag's filled d levels too high, so such a compound's gap is typically 0.6 to 1.1 eV too narrow, and can close."], "structure": {"cell": {"a": 5.16, "b": 7.613, "c": 7.702, "alpha": 94.37, "beta": 106.73, "gamma": 94}, "sites": [["Ag", "2i", 0.205, 0.2636, 0.4026], ["H", "2i", 0.3083, 0.4316, 0.9767], ["H", "2i", 0.4026, 0.7066, 0.763], ["H", "2i", 0.4575, -0.0069, 0.2986], ["C", "2i", 0.0156, 0.2096, 0.8893], ["C", "2i", 0.0781, 0.9619, 0.0782], ["C", "2i", 0.2453, 0.3016, 1.0053], ["C", "2i", 0.3219, 0.0576, 0.1932], ["C", "2i", 0.4027, 0.2258, 0.1576], ["O", "2i", -0.0045, 0.5224, 0.3002], ["O", "2i", 0.1302, 0.8173, 0.4638], ["O", "2i", 0.432, 0.6797, 0.3145], ["S", "2i", 0.1493, 0.6937, 0.3122]], "relaxed_in": "r²SCAN", "starting_structure": "a measured one from the Crystallography Open Database"}, "values": {"mean_charges_e": {"Ag": 0.73, "H": 0.11, "C": -0.06, "O": -1.39, "S": 3.38}, "charges_of_unlike_sites_e": {"C1": -0.18, "C2": 0.01, "C3": 0.02, "C4": -0.08, "C5": -0.07}, "mean_basin_volumes_Å3": {"Ag": 20.7, "H": 5.6, "C": 10.5, "O": 16.2, "S": 5.1}}, "ground_state": {"method": "r²SCAN", "program": "our DFT code", "energy_above_hull_meV_per_atom": 251, "magnetic_order": "none"}, "run_times": {"this_property": ["Our DFT code, r²SCAN single point with Bader charges (26 atoms, 144 k-points): 19 s on 16 vCPUs (AMD EPYC)."]}}